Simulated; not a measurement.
{"formula": "Bi2(SeO3)3", "space_group": "P2_1/c", "property": "point defect", "of": {"defect": "Pb on Bi's site", "site": ["Bi", "4e", 0.3313, 0.1332, 0.6887]}, "method": {"name": "DD-RSH-CAM supercell at one k-point, with the atoms held where r²SCAN left them after a search in PBEsol, and corrected for its size", "program": "VASP 6.6.1, with our DFT code for the band gap and the permittivities, and pydefect 0.10.1 for the correction", "known_error": "Four deep acceptors' levels were 0.4 to 1.2 eV deeper than measured."}, "notes": ["VASP then ran DD-RSH-CAM on four of the defect's structures and on the perfect cell, with the atoms held. Those are the states that were stable in r²SCAN or might become so, and the hybrid hasn't tested any other charge. The valence-band top is the perfect cell's highest level, moved by r²SCAN's step from its k-point to the true top, and the gap of 5.9 eV is DD-RSH-CAM's by our DFT code. These values leave out spin–orbit coupling, which narrows the ground state's gap by 0.72 eV. DD-RSH-CAM's share of exact exchange falls from 100% at short range to 24% at long range, which is the inverse of the crystal's electronic permittivity, and is half way between at 0.4 Å.", "Spin–orbit coupling is left out, and could move a level in the 6p shell of Pb by half an eV or more, though hardly one in its 6s shell.", "Only the nearest neighbours are listed, so longer bonds may be left out.", "In our tests on nine oxides of Zn, Cd or main-group metals, DD-RSH-CAM's gap was always wider than the measured one, by 0.7 eV on average. So this gap may be too wide, and levels may lie nearer one edge or both than is given.", "The remaining notes are on the crystal's structure and ground state.", "With spin–orbit coupling a gap in r²SCAN is usually too narrow, so it needn't be nearer the real one than the gap without."], "caution": "Some of these results are doubtful; see the notes after them.", "values": {"host_band_gap_eV": 5.86, "stable_charges": [1, -1], "transition_levels": [{"charges": "+1/-1", "above_valence_band_eV": 1.77, "below_conduction_band_eV": 4.09}]}, "structure": {"cell": {"a": 13.543, "b": 4.735, "c": 15.402, "beta": 117.67}, "sites": [["Bi", "4e", 0.1534, 0.1377, 0.3439], ["Bi", "4e", 0.3313, 0.1332, 0.6887], ["Se", "4e", 0.0682, 0.7165, 0.1234], ["Se", "4e", 0.3293, 0.6224, 0.5185], ["Se", "4e", 0.4286, 0.5934, 0.8673], ["O", "4e", 0.0452, 0.6505, 0.7181], ["O", "4e", 0.057, 0.0506, 0.4326], ["O", "4e", 0.1567, 0.0551, 0.6827], ["O", "4e", 0.2131, 0.7039, 0.4109], ["O", "4e", 0.288, 0.6789, 0.6061], ["O", "4e", 0.2976, 0.0359, 0.293], ["O", "4e", 0.3179, 0.2377, 0.0102], ["O", "4e", 0.4127, 0.5573, 0.3395], ["O", "4e", 0.4892, 0.0337, 0.3003]], "relaxed_in": "r²SCAN", "starting_structure": "a measured one from the Crystallography Open Database"}, "ground_state": {"method": "r²SCAN", "program": "our DFT code", "energy_above_hull_meV_per_atom": 0, "magnetic_order": "none"}, "notes_on_the_results": {"notes": ["Charges from +1 to −1 were calculated, in a supercell of 112 atoms whose images lie 9.5 Å apart. There, at one mean-value k-point, away from Γ, VASP relaxed eight defect structures with PBEsol, and then, with r²SCAN, the best at each charge that the defect held. A relaxation stops, often at its first step in the second functional, once it is predicted to gain under 4 meV more in the first or 8 meV in the second, and that gain is counted. One that runs out of steps may have up to 50 meV left. The size correction (after Kumagai and Oba) uses a static permittivity of 15 to 26 by axis. Of two sites it is on the one that is lowest at a charge of −1, by 0.12 eV in PBEsol. Its other charges were started only there, and on another site its levels may differ.", "As the Fermi level rises through the gap, the defect's charge goes from +1 to −1. (+1/−1) lies 1.77 eV above the valence-band top and 4.09 eV below the conduction-band bottom. It takes more than one electron at once (negative U), and there the charge 0 lies 0.24 eV higher.", "Counting from the valence-band top, the study from r²SCAN's energies, in HSE06's gap of 4.8 eV, has (+1/0) unsettled at 1.07 eV; (0/−1) at 1.11 eV. That puts (0/−1) 3.67 eV below HSE06's conduction-band bottom. That study's energy at a charge of 0 isn't plain r²SCAN's, whose self-interaction tends to spread a carrier. The trapped hole's energy is taken from its orbital, as calculated in the same structure without that carrier.", "At a charge of −1, it has 8 O at 2.46 to 2.88 Å, where Bi had 8 O at 2.25 to 2.82 Å. At a charge of +1, it has 7 O at 2.20 to 2.42 Å, where Bi had 7 O at 2.25 to 2.74 Å.", "With self-interaction taken out, the study in r²SCAN traps a hole 1.11 eV from the valence-band top, at a charge of 0. Methods can differ by half an eV or more on such a carrier, even on one structure.", "The remaining notes are on the crystal's structure and ground state.", "The ground state's band edges weren't searched for again with spin–orbit coupling, so its gap with that may be too wide.", "Without spin–orbit coupling, a wide gap in r²SCAN of an oxide of Bi is typically within about 10% of the measured edge of absorption."]}, "run_times": {"this_property": ["Our DFT code, r²SCAN DFPT permittivity and Born charges with their ground state (56 atoms, 15 k-points, further k-points of its own for the field's response): 77 s on 16 vCPUs (AMD EPYC).", "Our DFT code, RPA@r²SCAN dielectric matrix at one q-point with its ground state (56 atoms, 2 k-points, 3,649 empty bands, 100 eV screening cutoff): 7.0 min on 16 vCPUs (AMD EPYC).", "Our DFT code, DD-RSH-CAM single point (56 atoms, 8 k-points): 4.5 min on 32 vCPUs (Intel Xeon).", "Our DFT code, DD-RSH-CAM's screened stand-in single point with band energies (56 atoms, 8 k-points, bands at 5 k-points): 8.4 min on 32 vCPUs (Intel Xeon).", "Our DFT code, HSE06 single point with band energies (56 atoms, 8 k-points, bands at 5 k-points): 7.0 min on 32 vCPUs (AMD EPYC).", "Our DFT code, r²SCAN single point with band energies (56 atoms, 30 k-points, bands at 4 k-points): 17 s on 16 vCPUs (AMD EPYC).", "Our DFT code, r²SCAN DFPT Γ-point phonons, permittivity and Born charges with their ground state (56 atoms, 15 k-points, further k-points of its own for the field's response): 7.0 min on 16 vCPUs (AMD EPYC).", "pydefect, finite-size charge corrections, 16 runs: 2 to 5 s each on 4 vCPUs (AMD EPYC), summing to 45 s.", "Its runs, timed or not, include those on the perfect crystal, and the semilocal search for the defect's structures."]}}